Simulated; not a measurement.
{"title": "A matched pair for the selective deposition of Mo: MoOF₄, with no inhibitor, on oxidised Mo and on SiO₂", "precursor": "MoOF₄ [tetrafluorooxomolybdenum]", "co-reactant": "H₂ [hydrogen]", "series": ["Selective deposition: MoOF₄ [tetrafluorooxomolybdenum], with no inhibitor, on two surfaces. The first is each member in turn, and the second is amorphous SiO₂ with 4.1 OH per nm²", "Selective deposition: each precursor, with no inhibitor, on two surfaces. The first is amorphous MoO₃ with 4.1 OH per nm² (a model of molybdenum's native oxide), and the second is amorphous SiO₂ with 4.1 OH per nm²"], "method": "Plane-wave PAW DFT, on periodic slabs. Learned potentials quenched any glass and proposed the poses and paths, and r²SCAN+rVV10 refined the lowest, so it gives the structures, bond lengths and charges. The other functionals' energies are single points on those structures, with hybrids only where the slab has a gap. A lower pose or path may exist, and only a few sorts of first reaction were searched.", "known_errors": "Such calculations failed our test of whether they predict a measured selectivity. A kinetic rule, which we fixed beforehand, turned their energies into a call of growth on one surface, on the other, or with no selectivity. It was right for 22 of 50 published cases (44%), where always saying “no selectivity” is right for 25. Of the 25 selective cases it got 6 and had 3 backwards, and it called 9 of the other 25 selective. Where all the functionals agreed it was right for 19 of 38. On 24 further cases it got 11, as does that same guess. This tests the slabs, the energies and that rule together, and says nothing of any one energy's accuracy. The simpler comparisons of rates that are given here weren't tested themselves, and neither they nor the methods' agreement should be read as a forecast of whether or where a film grows. Each surface is one small, ideal patch, which is taken to stay as it is. A rate is that of the most reactive site that was found, however scarce, so a face with few such sites can seem as reactive as one with many. Steps, grain boundaries, dirt, later reactions, the precursor's decomposition in the gas and the growth of nuclei are left out, so a ratio of first steps' rates isn't a film's selectivity. This method's transition states missed our check against measurements: r²SCAN+rVV10 put 18 of 19, mostly of small molecules on silicon and metals, lower against the gas than experiments do, and was off by 0.38 eV on average (76% of their mean size, or 3.7 decades in a rate at 250 °C), and rev-vdW-DF2 by 0.30 eV (59%). A second check judged r²SCAN+rVV10's mean errors by pass marks that we fixed beforehand. Its measurements are mostly of small molecules, and its desorptions mostly of weakly bound ones, near 200 K. The 55 free-energy barriers to desorption from metals were 22% off, mostly too high, which passes, but is no better than guessing one value for all (rev-vdW-DF2 was 30% off, mostly too low, and misses). Without Au and Ag r²SCAN+rVV10's error is 32%, which would miss. The 31 on bare oxides and graphite were 18% off, which passes (rev-vdW-DF2 was 29% off, and misses). The 20 prefactors of desorption were 1.5 decades off, mostly too high, which only just passes, but is no better than guessing one value for all. The 16 free-energy barriers to a first reaction on metals were 26% off, mostly too low, which misses (rev-vdW-DF2 was 26% off, mostly too low, and misses). The 14 free-energy barriers to a layer's decomposition on metals were 51% off, mostly too high, which misses, and is no better than guessing one value for all (rev-vdW-DF2 was 50% off, and misses). The worst was four times too high, in a perfect layer that left its fragments no free site, and 3 more layers gave no value. The 10 chances that a precursor reacts at a collision were 4.2 decades off, too high in 8, which misses, and is no better than guessing one value for all (rev-vdW-DF2 was 4.0 decades off, too high in 8, and misses). About half of those references are our estimates from the dose that saturates a face, whereas the calculation is for its best site. The 12 chances that H₂ or CH₄ reacts at a collision with a metal were 1.6 decades off, too high in 12, which passes (rev-vdW-DF2 was 1.0 decades off, too high in 10, and passes). The 43 full layers' densities were 27% off, which misses. On metals the outcome was right for 42 of 43 molecules that react on heating, and 18 of 27 that leave whole, which misses. Another 5 of its slowest cases hadn't ended. No rate was checked for a precursor of Mo, Ru or Hf, on a native oxide, or for any precursor on a layer. The SiO₂ slab isn't in its lowest form. The values here count from the slab as it was prepared, unless they say otherwise.", "definitions": "Energies are electronic ones, in eV, with no zero-point term. A binding energy, a top and a reaction energy count from the surface and the molecule apart, and are negative where they lie lower. A reaction's top is its highest saddle, or what stands in for one, and its products may lie higher still. Its barrier is that top above the whole molecule's bound state, as it's given. No barrier was searched between that state and the gas or a path's start, so the desorption barrier is taken as the binding's size. A reaction's values are those of the site where its path was followed, and its product may lie lower at another. A table of the fastest reaction's rates takes each method's own fastest at each temperature. A star marks what is bound to the surface, and ·H a molecule or ligand that has taken up a hydrogen.", "rates": {"about": "Rates are by transition-state theory, from each named method's energies on r²SCAN+rVV10's structures, with a value for each temperature. The spread is the range of the methods' logarithms. rev-vdW-DF2 and optB88-vdW are close kin, so their agreement shows little. Gases are ideal, with their translation, rigid rotation, symmetry number and spin. Calculated vibrations are r²SCAN+rVV10's harmonic ones, of the whole molecule and of the surface's light atoms that it engages. A small imaginary one counts as real, and any under 50 cm⁻¹ is raised to that. Estimated vibrations come from a rule of ours, which turns a gas's rigid motions into soft vibrations and is fitted to calculated ones, so their prefactors are only typical ones. On 919 calculated states, most of them outside that fit, it misses the free energy's thermal part by 12% on average (about 13-fold in a rate at 280 °C), and by far more with bulky ligands, so it's shifted to match a like calculated state where there is one. Where H₂ meets a precursor's fragment, the estimate for a top or an added product is instead the median of the like calculated ones, which misses those by 7% on average. Every site is taken to cover 0.2 nm², to match the calculated one, to ignore its neighbours and to trap each molecule that strikes it while it's empty. Desorption follows from that by detailed balance. “At once” marks a constant over kT/h, about 10¹³ s⁻¹, where this theory fails and no spread is given. A reaction's rate is how fast an unreacted site is converted for good, if that were its only reaction. A product can fall back until its by-product leaves, or until a further step uses it up, which is assumed to take a second. Only the time that a site spends unreacted is counted, so a rate can exceed that step's. The rate includes the wait for a molecule, so it can't exceed the collisions, and methods that all reach that limit may still differ on the barrier. Tunnelling, other conformers and a weakly bound molecule's free gliding are left out, so the spread isn't the whole error. These are single steps on an ideal face, and not rates of growth.", "celsius": [250, 400, 550], "pressures_Pa": {"co-reactant": 100}}, "surfaces": {"oxidised Mo": {"is": "amorphous MoO₃ with 4.1 OH per nm² (a model of molybdenum's native oxide)", "note": "This is one patch of 1.5 nm² of one glass, whose sites differ from each other and from other patches'. It has a hollow about 5 Å deep. All of its Mo is Mo(VI), where a real native oxide has lower oxides and the metal beneath it, which can take or give electrons.", "slab's_band_edges_from_the_vacuum_eV": {"r²SCAN+rVV10": {"highest_filled": -8.36, "lowest_empty": -6.07}, "HSE06-D3(BJ)": {"highest_filled": -9.15, "lowest_empty": -5.84}}}, "SiO₂": {"is": "amorphous SiO₂ with 4.1 OH per nm²", "note": "This is one patch of 1.5 nm² of one glass, whose sites differ from each other and from other patches'. It has strained small rings, and hollows about 5 Å deep.", "slab's_band_edges_from_the_vacuum_eV": {"r²SCAN+rVV10": {"highest_filled": -8.15, "lowest_empty": -1.93}, "HSE06-D3(BJ)": {"highest_filled": -9.09, "lowest_empty": -1.75}}}}, "precursor_on_the_clean_surfaces": {"oxidised Mo": {"cell": "1.46 nm², 105 atoms before the gas, 1×1 k-points and 570 eV", "doubts": ["Some of these results are doubtful; see the notes after them."], "whole_molecule": {"held_by": "1 bond between its Mo and the face's O and 2 hydrogen bonds between its F and the face's H", "shortest_distances_Å": {"its Mo to the face's O": 2.29, "its F to the face's H": 1.74}, "its_most_stretched_bond": "Mo–F, by 4%", "bader_charge_of_the_bound_molecule_e": -0.05, "binding_energy_eV": {"r²SCAN+rVV10": -1.07, "rev-vdW-DF2": -0.84, "optB88-vdW": -1.0, "HSE06-D3(BJ)": -0.85, "ωB97M-V": -0.92, "spread": "0.23 eV (21%)"}, "vibrations": "calculated", "desorption": {"log10_prefactor_per_second_at_400_C": 16.6, "log10_rate_constant_per_second": {"r²SCAN+rVV10": [7.7, 9.7, 10.9], "rev-vdW-DF2": [9.9, 11.4, 12.3], "optB88-vdW": [8.3, 10.2, 11.3], "HSE06-D3(BJ)": [9.7, 11.3, 12.2], "ωB97M-V": [9.1, 10.8, 11.8], "spread": [2.2, 1.7, 1.4]}}}, "fastest_reaction_by_r²SCAN+rVV10_at_400_C": {"equation": "O–H* + MoOF₄ → O–MoOF₃* + HF", "doubts": ["Some of these results are doubtful; see the notes after them."], "sort": "exchange of its F with the face's O–H", "lengths_at_its_top_Å": {"O–H, parting": 1.27, "H–F, forming": 1.09, "Mo–O, forming": 1.98}, "reaction_energy_with_the_by_product_in_the_gas_eV": {"r²SCAN+rVV10": 0.19, "rev-vdW-DF2": 0.25, "optB88-vdW": 0.11, "HSE06-D3(BJ)": 0.39, "ωB97M-V": 0.43, "spread": "0.32 eV (168%)"}, "vibrations": "calculated and estimated", "log10_prefactor_per_second_at_400_C": 13.1, "notes_on_the_results": {"doubts": ["A constrained structure stands in for its transition state, so its rate is rough.", "Another proposed path, which might be lower, came to nothing in DFT."]}}, "other_reactions": [{"equation": "O–H* + MoOF₄ → O–MoF₄(OH)*", "doubts": ["Some of these results are doubtful; see the notes after them."], "r²SCAN+rVV10": {"reaction_energy_eV": -0.25}, "notes_on_the_results": {"doubts": ["Its top is a constrained structure, and no saddle.", "At 400 °C its product mostly falls back."]}}, {"equation": "MoOF₄ → MoOF₃* + F*", "doubts": ["Some of these results are doubtful; see the notes after them."], "r²SCAN+rVV10": {"reaction_energy_eV": -0.82}, "notes_on_the_results": {"doubts": ["Its top is a constrained structure, and no saddle.", "At 400 °C its product mostly falls back."]}}], "notes_on_the_results": {"doubts": ["D3's coefficients for Mo switch near these structures, by a step of about 0.17 eV for each such atom, so HSE06-D3(BJ)'s values are less sure."]}}, "SiO₂": {"cell": "1.45 nm², 101 atoms before the gas, 1×1 k-points and 570 eV", "whole_molecule": {"held_by": "1 bond between its Mo and the face's O and 1 hydrogen bond between its F and the face's H", "shortest_distances_Å": {"its Mo to the face's O": 2.35, "its F to the face's H": 1.87}, "its_most_stretched_bond": "Mo–F, by 3%", "bader_charge_of_the_bound_molecule_e": -0.07, "binding_energy_eV": {"r²SCAN+rVV10": -1.06, "rev-vdW-DF2": -0.86, "optB88-vdW": -0.98, "HSE06-D3(BJ)": -0.99, "ωB97M-V": -1.02, "spread": "0.20 eV (19%)"}, "vibrations": "calculated", "desorption": {"log10_prefactor_per_second_at_400_C": 17.1, "log10_rate_constant_per_second": {"r²SCAN+rVV10": [8.1, 10.2, 11.4], "rev-vdW-DF2": [10.1, 11.7, 12.7], "optB88-vdW": [8.9, 10.7, 11.9], "HSE06-D3(BJ)": [8.8, 10.7, 11.8], "ωB97M-V": [8.5, 10.4, 11.6], "spread": [2.0, 1.5, 1.3]}}}, "fastest_reaction_by_r²SCAN+rVV10_at_400_C": {"equation": "O–H* + MoOF₄ → O–MoOF₃* + HF", "sort": "exchange of its F with the face's O–H", "lengths_at_its_top_Å": {"O–H, parting": 1.03, "H–F, forming": 1.41, "Mo–O, forming": 2.06}, "reaction_energy_with_the_by_product_in_the_gas_eV": {"r²SCAN+rVV10": -0.51, "rev-vdW-DF2": -0.34, "optB88-vdW": -0.46, "HSE06-D3(BJ)": -0.55, "ωB97M-V": -0.55, "spread": "0.21 eV (41%)"}, "desorption_barrier_of_the_by_product_eV": {"r²SCAN+rVV10": 0.29, "rev-vdW-DF2": 0.25, "optB88-vdW": 0.25, "HSE06-D3(BJ)": 0.2, "ωB97M-V": 0.18, "spread": "0.11 eV (38%)"}, "vibrations": "calculated"}, "other_reactions": [{"equation": "O–H* + MoOF₄ → O–MoF₄(OH)*", "r²SCAN+rVV10": {"reaction_energy_eV": -0.4}, "notes_on_the_results": {"doubts": ["At 400 °C its product mostly falls back."]}}, {"equation": "MoOF₄ → MoOF₃* + F*, opening one of the face's Si–O bonds", "r²SCAN+rVV10": {"reaction_energy_eV": -1.48}, "notes_on_the_results": {"doubts": ["At 400 °C its product mostly falls back."]}}]}}, "co_reactant_on_the_clean_surface": {"oxidised Mo": {"cell": "1.46 nm², 105 atoms before the gas, 1×1 k-points and 540 eV", "doubts": ["Some of these results are doubtful; see the notes after them."], "whole_molecule": {"held_by": "no bond or hydrogen bond, going by distances", "shortest_distances_Å": {"its H to the face's H": 2.06}, "bader_charge_of_the_bound_molecule_e": 0.01, "binding_energy_eV": {"r²SCAN+rVV10": -0.12, "rev-vdW-DF2": -0.12, "optB88-vdW": -0.14, "HSE06-D3(BJ)": -0.16, "ωB97M-V": -0.12, "spread": "0.04 eV (33%)"}, "vibrations": "calculated", "desorption": {"log10_prefactor_per_second_at_400_C": 13.1, "log10_rate_constant_per_second": {"r²SCAN+rVV10": ["at once", 13.1, 13.1], "rev-vdW-DF2": ["at once", "at once", 13.1], "optB88-vdW": [12.9, 13.0, 13.0], "HSE06-D3(BJ)": [12.7, 12.8, 12.9], "ωB97M-V": ["at once", 13.1, 13.1], "spread": [null, null, 0.2]}}}, "fastest_reaction_by_r²SCAN+rVV10_at_400_C": {"equation": "OH* + H₂ → H* + H₂O", "doubts": ["Its top is the highest structure on the lowest way through all that DFT's search calculated, and may be no true saddle.", "Some of these results are doubtful; see the notes after them."], "sort": "condensation of its H–H with the face's O–H group", "lengths_at_its_top_Å": {"H–H, parting": 1.04, "H–O, forming": 1.22, "Mo–H, forming": 2.0}, "barrier_eV": {"r²SCAN+rVV10": 1.15, "rev-vdW-DF2": 1.14, "optB88-vdW": 1.17, "ωB97M-V": 1.41}, "top_eV": {"r²SCAN+rVV10": 1.03, "rev-vdW-DF2": 1.02, "optB88-vdW": 1.03, "HSE06-D3(BJ)": 0.94, "ωB97M-V": 1.29, "spread": "0.35 eV (34%)"}, "reaction_energy_with_the_by_product_in_the_gas_eV": {"r²SCAN+rVV10": 1.98, "rev-vdW-DF2": 1.87, "optB88-vdW": 1.92, "HSE06-D3(BJ)": 1.58, "ωB97M-V": 1.69, "spread": "0.40 eV (20%)"}, "desorption_barrier_of_the_by_product_eV": {"r²SCAN+rVV10": 1.81, "rev-vdW-DF2": 1.64, "optB88-vdW": 1.67, "HSE06-D3(BJ)": 1.67, "ωB97M-V": 1.6, "spread": "0.21 eV (12%)"}, "vibrations": "calculated", "log10_prefactor_per_second_at_400_C": 10.6, "notes_on_the_results": {"doubts": ["An approximate top stands in for its transition state, so its rate is rough."]}}, "log10_rate_of_the_fastest_reaction_per_site_per_second": {"rev-vdW-DF2": [-11.6, -7.4, -4.8], "optB88-vdW": [-12.1, -7.8, -5.1], "HSE06-D3(BJ)": [-8.8, -5.3, -3.2], "ωB97M-V": [-6.6, -4.7]}, "other_reactions": [{"equation": "H₂ → H* + H*", "doubts": ["Some of these results are doubtful; see the notes after them."], "r²SCAN+rVV10": {"top_eV": 1.52, "reaction_energy_eV": 1.02}, "notes_on_the_results": {"doubts": ["At 400 °C its product mostly falls back.", "Its reaction energy is that of a lower form of the product, to which no way was calculated."]}}], "notes_on_the_results": {"doubts": ["D3's coefficients for Mo switch near these structures, by a step of about 0.18 eV for each such atom, so HSE06-D3(BJ)'s values are less sure."]}}}, "co_reactant_on_what_the_precursor_leaves_at_250_C": {"oxidised Mo": {"cell": "1.46 nm², 109 atoms before the gas, 1×1 k-points and 570 eV", "doubts": ["Some of these results are doubtful; see the notes after them."], "whole_molecule": "No adsorbed state in which it stays whole is given.", "fastest_reaction_by_r²SCAN+rVV10_at_400_C": {"equation": "MoOF₃* + H₂ → MoHOF₂* + HF", "doubts": ["Some of these results are doubtful; see the notes after them."], "sort": "transfer of its hydrogen to the fragment's F", "lengths_at_its_top_Å": {"H–H, parting": 0.96, "H–F, forming": 1.22, "Mo–H, forming": 1.9}, "top_eV": {"r²SCAN+rVV10": 1.33, "rev-vdW-DF2": 1.35, "optB88-vdW": 1.38, "HSE06-D3(BJ)": 1.48, "ωB97M-V": 1.46, "spread": "0.15 eV (11%)"}, "reaction_energy_with_the_by_product_in_the_gas_eV": {"r²SCAN+rVV10": 1.2, "rev-vdW-DF2": 1.13, "optB88-vdW": 1.19, "HSE06-D3(BJ)": 0.76, "ωB97M-V": 0.92, "spread": "0.44 eV (37%)"}, "vibrations": "calculated and estimated", "notes_on_the_results": {"doubts": ["A constrained structure stands in for its transition state, so its rate is rough."]}}, "log10_rate_of_the_fastest_reaction_per_site_per_second": {"r²SCAN+rVV10": [-9.7, -6.7, -4.8], "rev-vdW-DF2": [-9.9, -6.9, -5.0], "optB88-vdW": [-10.2, -7.1, -5.1], "HSE06-D3(BJ)": [-11.1, -7.9, -5.8], "ωB97M-V": [-10.9, -7.7, -5.6], "spread": [1.4, 1.2, 1.0]}, "other_reactions": [{"equation": "MoOF₃* + H₂ → MoHF₃(OH)*", "doubts": ["Some of these results are doubtful; see the notes after them."], "r²SCAN+rVV10": {"top_eV": 2.08, "reaction_energy_eV": 0.94}, "notes_on_the_results": {"doubts": ["Its top is a constrained structure, and no saddle.", "At 400 °C its product mostly falls back."]}}], "notes_on_the_results": {"doubts": ["No bound state of the whole molecule was found.", "D3's coefficients for Mo switch near these structures, by a step of about 0.17 eV for each such atom, so HSE06-D3(BJ)'s values are less sure."]}}}, "comparison": {"about": "These are calculated steps on ideal slabs, and no forecast of whether or where a film grows, even where the methods agree. A rule that we built on such steps called 22 of 50 published cases of selective deposition rightly (44%), where always saying “no selectivity” gets 25. What follows comes from the same states as the rates above. The precursor's uptake is how often an empty site gains it for at least a second. Where the bound molecule stays that long, every collision is assumed to count, less any that a calculated saddle before that state turns back. Otherwise it's the collisions times the chance of its likeliest reaction that leaves its central atom there. It has a range where a product can fall back or carry that atom off, or where the whole molecule, if it ignored its neighbours, would fill most sites but leaves within a second, as the further step that uses that state up takes a second or no time. Where r²SCAN+rVV10 has a by-product leave within that second, its calculated exit is the further step, and gives no range.", "log10_of_the_precursor's_uptake_on_oxidised Mo_over_that_on_SiO₂": {"rev-vdW-DF2": [-2.8, -1.7], "optB88-vdW": [-1.9, -1.2, -0.7], "HSE06-D3(BJ)": [-4.5, -2.0], "ωB97M-V": [-4.3]}, "at_400_C": "By r²SCAN+rVV10, on oxidised Mo the precursor is taken up by reacting (O–H* + MoOF₄ → O–MoOF₃* + HF), at very roughly 10^2 s⁻¹. On oxidised Mo the top is no saddle, so the rate is rough. On oxidised Mo that reaction may have an easier way than the one that is given, so the rate may be too low. On SiO₂ the precursor is taken up by reacting (O–H* + MoOF₄ → O–MoOF₃* + HF), at about 10^4 s⁻¹. Its calculated uptake is at least tenfold faster on SiO₂ by all 5 methods. It's over 1 s⁻¹ on both by r²SCAN+rVV10, rev-vdW-DF2, optB88-vdW and HSE06-D3(BJ)."}, "run_times": {"about": "Measured hours of all the calculations that this pair draws on, most of which other records share. A card is a GPU.", "programs": ["dft", "dft", "PET-MAD-S 1.6.0", "simple-dftd3 1.7"], "r²SCAN+rVV10": {"core_hours": 815.04}, "rev-vdW-DF2": {"core_hours": 19.51}, "optB88-vdW": {"core_hours": 16.49}, "HSE06-D3(BJ)": {"core_hours": 70.75, "card_hours": 0.14}, "ωB97M-V": {"core_hours": 212.94, "card_hours": 0.32}, "searches, and other runs": {"core_hours": 336.27, "card_hours": 0.29}}}